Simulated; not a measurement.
{"formula": "KCuAlF6", "space_group": "Pnma", "property": "magnetic ground state among collinear orders", "method": {"name": "r²SCAN", "program": "dft", "known_error": "On insulators without a U in our tests, it told rightly whether a magnet has a net moment or is an antiferromagnet in 124 of 135, missed measured ordered moments by 0.4 μB on average, and gave an order to 9 of 22 that really have none. Its competing phases and elements may have used any of our builds. Put on one zero, their energies agreed within 0.13 meV per atom in nine of ten, but about one magnetic run in fifty ended in another state."}, "notes": ["The moments are spins alone, and a site's is that within a sphere whose radius is about 0.4 of its atom's shortest bond."], "caution": "Some of these results are doubtful; see the notes after them.", "values": {"magnetic_order": "antiferromagnetic", "kind_of_order_is_decided_in_this_method": true, "net_moment_μB_per_formula_unit": 0.0, "site_moments_μB": {"Cu": [0.77, -0.77]}, "list_of_orders": [{"order": "the ground state's order (spins opposed in all of the Cu–Cu pairs at 3.32 Å, none at 6.07 Å and all at 6.31 Å)", "energy_meV_per_magnetic_atom": -10.0}, {"order": "spins opposed in all of the Cu–Cu pairs at 3.32 Å, half at 6.07 Å and half at 6.31 Å", "energy_meV_per_magnetic_atom": -9.9}, {"order": "spins opposed in all of the Cu–Cu pairs at 3.32 Å, all at 6.07 Å and none at 6.31 Å", "energy_meV_per_magnetic_atom": -9.9}, {"order": "spins opposed in half of the Cu–Cu pairs at 3.32 Å, half at 6.07 Å and all at 6.31 Å", "energy_meV_per_magnetic_atom": -5.0}, {"order": "parallel spins", "energy_meV_per_magnetic_atom": 0}]}, "structure": {"cell": {"a": 6.632, "b": 7.039, "c": 9.739}, "sites": [["K", "4c", 0.0141, 0.25, 0.3814], ["Cu", "4c", 0.1839, 0.25, 0.7382], ["Al", "4a", 0, 0, 0], ["F", "4c", 0.0679, 0.25, 0.0135], ["F", "4c", 0.4252, 0.25, 0.8379], ["F", "8d", 0.1139, 0.5092, 0.8322], ["F", "8d", 0.2387, 0.5574, 0.0751]], "relaxed_in": "r²SCAN", "starting_structure": "a calculated one from the Materials Project"}, "ground_state": {"method": "r²SCAN", "program": "dft", "energy_above_hull_meV_per_atom": 0}, "notes_on_the_results": {"notes": ["By their coarse meshes of k-points, the list's energies can be several meV off.", "In a separate calculation of its elastic constants at 0 K, a strain lowered the structure's energy, so it came out mechanically unstable. These values are for it undistorted.", "Spins are opposed in all of the Cu–Cu pairs at 3.32 Å.", "This is the lowest state found from 14 collinear starts. The list's distances and energies, per Cu, are from rougher runs with fewer k-points, on the structure relaxed from parallel spins. With the full k-points, and relaxed only where that promised a gain, this state lies 10.0 meV per Cu below parallel spins. Relaxing this order promised next to no gain, so its structure is the one to which the parallel start relaxed. The list leaves out further states, from −5.0 up.", "Without a U, the gap in r²SCAN of a compound with moments on an open d shell can be several times too narrow."]}}